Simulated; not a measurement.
{"title": "H₂O breaking the last Si–Si back bond of (*Si)SiH(OH)₂, on Si(111), with one H on each top Si atom", "sort": "cleavage of the last back bond", "process": "chemical etching, by neutral molecules or atoms in a vacuum, with no ions, light or solvent", "equation": "(*Si)SiH(OH)₂ + H₂O(g) → *SiH + SiH(OH)₃(g)", "notation": "A star marks an atom that is bound to the rest of the solid, a dot a dangling bond, and (g) one molecule or atom in the gas.", "surface": "Si(111), with one H on each top Si atom. In place of one H, a further Si atom with H, OH and OH was bound to the surface.", "molecules": ["H₂O, water"], "series": [{"series": "A molecule breaks one of a surface atom's bonds (the proton's relay: none; the surface: Si(111), with one H on each top Si atom; the site: 1; the bond: to *Si (a back bond); the atom's end groups: H(OH)₂; the atom's bonds to the solid: 1; the added atom: Si)", "what_changes": "the etchant", "here": "H₂O"}, {"series": "A molecule breaks one of a surface atom's bonds (the etchant: H₂O; the proton's relay: none; the surface: Si(111), with one H on each top Si atom; the site: 1; the bond: to *Si (a back bond); the atom's bonds to the solid: 1; the added atom: Si)", "what_changes": "the atom's end groups", "here": "H(OH)₂"}], "method": {"slab": "The slab was cut from the bulk crystal, with 3 bilayers and an H-capped back. The lowest bilayer and its H are held. For this record DFT relaxed all but the 27 held atoms of the slab's 77 (Si₅₅H₂₀O₂), in a periodic cell of 11.53 by 11.53 Å at 120° (1.15 nm²) that is 27.5 Å high.", "dft": "Plane-wave PAW DFT, with a cutoff of 540 eV (around which the plane waves fade out), a 2×2 mesh of k-points shifted from Γ by 0.5 and 0.5 of a step, Gaussian smearing of 0.01 eV and a dipole correction. Each gas is one molecule in a box, at the same cutoff. Structures were converged on r²SCAN+rVV10's own forces, to 0.03 eV/Å unless a doubt says otherwise, by our optimiser, in which a learned potential only chooses the next point. Each energy is then a single point with a search for lower electronic states, magnetic ones included. The values in HSE06-D3(BJ), rev-vdW-DF2, RPBE and ωB97M-V are such single points on r²SCAN+rVV10's structures, and not those methods' own minima or saddles. RPBE has no dispersion term, so can put a state that dispersion binds, as it does a large adsorbed molecule, far too high.", "search": "Paths were searched with the potential PET-MAD (PET-MAD-S 1.6, learned from r²SCAN without spin), with D3(BJ) added. From 1 choice of reacting atoms it relaxed 112 poses with the bonds half made, tried to climb from 16 of them to saddles, and drove the bonds from 10 other starts, and found 22 paths, repeats included. 5 of the lowest paths were then tried in DFT. The record gives one that runs downhill from the gas if there is one, and otherwise the lowest, preferring those without side reactions. Each saddle has a negative curvature in DFT, and was followed down on both sides. A lower path, or another reaction altogether, may exist. Any barrier between the gas and the path's start wasn't searched for in DFT. Beside those counts, a second search from 40 new starts, with another learned potential, offered DFT two further paths. The path that is given came from it. The lowest product was also sought by a second search, from new starts.", "clusters": "A value “on a cluster” is the slab's in ωB97M-V, plus the named method's less ωB97M-V's on H14O3Si5, which is cut from each structure around the reacting atoms, with H on its 9 cut bonds. A gas is its own cluster. Those runs are the DFT code's, all-electron and scalar-relativistic, with the functionals in x2c-TZVPPall with added diffuse functions, and with no counterpoise correction. CCSD(T) is on restricted Hartree–Fock orbitals, with a frozen core and frozen natural orbitals, in x2c-TZVPPall, and MP2 adds the step to x2c-QZVPPall with diffuse functions, without extrapolating. Whatever the cluster leaves out, such as most of a molecule's binding by dispersion, stays the hybrid's. As a test of the cut, the change from r²SCAN+rVV10 to ωB97M-V in the barrier differs by 0.00 eV between cluster and slab, or 0% of that value.", "zero_point_terms": "They are harmonic, from the vibrations of 13 atoms at and around the reacting bonds, with all the others held.", "warnings": "The optimiser's points go through the program's interface for dynamics, which can warn of a trajectory's energy whenever the search jumps to an unrelated structure. A real change of electronic state at a given structure shows against its single point, and is then listed as a doubt."}, "known_errors": ["Where 17 saddles from the same search were set against experiments, mostly for small molecules on silicon and metals, r²SCAN+rVV10's energy from the gas was off by 0.38 eV on average (70% of their mean size), and too low in 16. Against seven measured activation energies of eliminations from silanes, halodisilanes and germanes in the gas, r²SCAN+rVV10 with zero-point terms was off by 0.18 eV on average (8%), and missed our mark on the changes between like reactions (0.28 eV off, or about 100% of their mean size). On those molecules ωB97M-V (7%) and CCSD(T) (5%) met our marks. The highest step of one atom's removal didn't predict the measured activation energies of eight whole etches of Si and SiO₂, and missed our mark. Three of those, all by halogens or their atoms, had a stage for which no path to a stable product was found, and the other five were off by 0.8 eV on average (about 80%).", "In a random 44 steps with a whole barrier, a harder search from another seed moved that by a mean 0.04 eV (3%), and lowered no highest saddle by over 0.05 eV, but in two it found only a barrier 0.3 or 0.5 eV (5 or 48%) higher. Of eight with a partial or stray path, it lowered one by 1.05 eV (75% of those barriers' mean). Of 11 with no barrier, it gave a saddle in one. ", "Energies are electronic ones, extrapolated to no smearing, with no zero-point, thermal or entropy terms and no spin–orbit coupling. They hold for this slab and coverage, and the slab's size wasn't varied for this case."], "reacting_bonds": {"mechanism_searched": "The reacting Si atom gains OH, and the Si atom from which it parts gains H.", "site_and_mechanism": "directly", "bonds_to_form": ["Si72–O78", "Si46–H79"], "bonds_to_break": ["O78–H79", "Si72–Si46"]}, "outcome": "One saddle was found on the path.", "values": [{"quantity": "barrier", "definition": "The energy of the saddle less that of the adsorbed complex. The path itself starts 0.15 eV above the latter, and no barrier between those two was calculated.", "eV": {"r²SCAN+rVV10": 1.29, "CCSD(T) on a cluster": 1.43, "HSE06-D3(BJ)": 1.29, "rev-vdW-DF2": 1.29, "RPBE": 1.31, "ωB97M-V": 1.33}, "agreement": "The slab's 4 methods with dispersion span 0.04 eV, or 3% of r²SCAN+rVV10's value.", "zero_point_term_to_add_eV": {"r²SCAN+rVV10": -0.03}}, {"quantity": "saddle's energy from the gas", "definition": "The energy of the saddle less that of the reactants apart. It's negative where the saddle lies below the gas's level.", "eV": {"r²SCAN+rVV10": 0.83, "CCSD(T) on a cluster": 1.05, "HSE06-D3(BJ)": 0.88, "rev-vdW-DF2": 0.89, "RPBE": 1.18, "ωB97M-V": 0.94}, "agreement": "The slab's 4 methods with dispersion agree on the sign, and span 0.11 eV, or 13% of r²SCAN+rVV10's value. RPBE, without dispersion, has the same sign as r²SCAN+rVV10.", "zero_point_term_to_add_eV": {"r²SCAN+rVV10": 0.07}}, {"quantity": "reverse barrier", "definition": "The energy of the saddle less that of the path's end.", "eV": {"r²SCAN+rVV10": 1.97, "CCSD(T) on a cluster": 2.19, "HSE06-D3(BJ)": 1.83, "rev-vdW-DF2": 1.9, "RPBE": 2.11, "ωB97M-V": 2.09}, "agreement": "The slab's 4 methods with dispersion span 0.26 eV, or 13% of r²SCAN+rVV10's value.", "zero_point_term_to_add_eV": {"r²SCAN+rVV10": 0.07}}, {"quantity": "adsorption energy", "definition": "The energy of the adsorbed complex less that of the reactants apart. It's negative where the gas binds, before it reacts. Only places near the reacting sites were searched.", "eV": {"r²SCAN+rVV10": -0.45, "CCSD(T) on a cluster": -0.38, "HSE06-D3(BJ)": -0.41, "rev-vdW-DF2": -0.39, "RPBE": -0.13, "ωB97M-V": -0.39}, "agreement": "The slab's 4 methods with dispersion agree on the sign, and span 0.06 eV, or 13% of r²SCAN+rVV10's value. RPBE, without dispersion, has the same sign as r²SCAN+rVV10.", "zero_point_term_to_add_eV": {"r²SCAN+rVV10": 0.1}}, {"quantity": "reaction energy", "definition": "The energy of the products apart less that of the reactants apart. It's negative where the step releases energy. The surface after was relaxed from this path's end, and may not be in its lowest form.", "eV": {"r²SCAN+rVV10": -0.93, "CCSD(T) on a cluster": -0.91, "HSE06-D3(BJ)": -0.66, "rev-vdW-DF2": -0.8, "RPBE": -1.04, "ωB97M-V": -0.93}, "agreement": "The slab's 4 methods with dispersion agree on the sign, and span 0.27 eV, or 29% of r²SCAN+rVV10's value. RPBE, without dispersion, has the same sign as r²SCAN+rVV10.", "zero_point_term_to_add_eV": {"r²SCAN+rVV10": -0.01}}, {"quantity": "reaction energy before anything leaves", "definition": "The energy of the path's end less that of the reactants apart.", "eV": {"r²SCAN+rVV10": -1.13, "CCSD(T) on a cluster": -1.14, "HSE06-D3(BJ)": -0.95, "rev-vdW-DF2": -1.01, "RPBE": -0.93, "ωB97M-V": -1.16}, "agreement": "The slab's 4 methods with dispersion agree on the sign, and span 0.21 eV, or 19% of r²SCAN+rVV10's value. RPBE, without dispersion, has the same sign as r²SCAN+rVV10.", "zero_point_term_to_add_eV": {"r²SCAN+rVV10": 0.0}}, {"quantity": "desorption energy of what leaves", "definition": "The energy of the products apart less that of the path's end. It includes the surface's relaxation afterwards, and no barrier to it was searched for.", "eV": {"r²SCAN+rVV10": 0.21, "CCSD(T) on a cluster": 0.23, "HSE06-D3(BJ)": 0.29, "rev-vdW-DF2": 0.21, "RPBE": -0.12, "ωB97M-V": 0.23}, "agreement": "The slab's 4 methods with dispersion agree on the sign, and span 0.08 eV, or 38% of r²SCAN+rVV10's value. RPBE, without dispersion, has the opposite sign to r²SCAN+rVV10.", "zero_point_term_to_add_eV": {"r²SCAN+rVV10": -0.02}}], "rate_constants": {"about": "log₁₀ of rates in s⁻¹ over one saddle at one site, by harmonic transition-state theory. Each takes its method's energies, and r²SCAN+rVV10's quantum vibrations of the atoms that the zero-point terms cover, with those under 50 cm⁻¹ raised to that. The spread is that of the methods with dispersion. It isn't the whole error, since tunnelling, other paths, anharmonic motion and the other atoms' entropy are left out. None is given where a barrier is too low for the theory, or from a molecule that the method binds by under 3kT. They haven't been checked against measurements, and aren't rates of growth or etching.", "tables": [{"of": "From the gas over the saddle. It's for a free site and an ideal gas at 1 Torr, and holds while adsorbed molecules mostly desorb again. None is given where they would mostly fill the site.", "rates": [{"celsius": 25, "log10_per_second": {"r²SCAN+rVV10": -12.9, "CCSD(T) on a cluster": -16.5, "HSE06-D3(BJ)": -13.7, "rev-vdW-DF2": -13.9, "RPBE": -18.7, "ωB97M-V": -14.6}, "spread_in_decades": 3.6}, {"celsius": 250, "log10_per_second": {"r²SCAN+rVV10": -6.5, "CCSD(T) on a cluster": -8.6, "HSE06-D3(BJ)": -7.0, "rev-vdW-DF2": -7.1, "RPBE": -9.8, "ωB97M-V": -7.5}, "spread_in_decades": 2.1}, {"celsius": 600, "log10_per_second": {"r²SCAN+rVV10": -3.0, "CCSD(T) on a cluster": -4.2, "HSE06-D3(BJ)": -3.3, "rev-vdW-DF2": -3.3, "RPBE": -5.0, "ωB97M-V": -3.6}, "spread_in_decades": 1.2}]}, {"of": "From the adsorbed complex over the saddle. The molecule can desorb instead, so this doesn't rank gases by how readily they react.", "rates": [{"celsius": 25, "log10_per_second": {"r²SCAN+rVV10": -9.2, "CCSD(T) on a cluster": -11.6, "HSE06-D3(BJ)": -9.3, "rev-vdW-DF2": -9.2, "RPBE": null, "ωB97M-V": -9.8}, "spread_in_decades": 2.4}, {"celsius": 250, "log10_per_second": {"r²SCAN+rVV10": -0.1, "CCSD(T) on a cluster": -1.5, "HSE06-D3(BJ)": -0.1, "rev-vdW-DF2": -0.1, "RPBE": null, "ωB97M-V": -0.4}, "spread_in_decades": 1.4}, {"celsius": 600, "log10_per_second": {"r²SCAN+rVV10": 4.8, "CCSD(T) on a cluster": 3.9, "HSE06-D3(BJ)": 4.8, "rev-vdW-DF2": 4.8, "RPBE": null, "ωB97M-V": 4.6}, "spread_in_decades": 0.9}]}, {"of": "Backwards from the path's end over the saddle. The molecule can desorb instead, so this doesn't rank gases by how readily they react.", "rates": [{"celsius": 25, "log10_per_second": {"r²SCAN+rVV10": -22.6, "CCSD(T) on a cluster": -26.4, "HSE06-D3(BJ)": -20.3, "rev-vdW-DF2": -21.5, "RPBE": null, "ωB97M-V": -24.8}, "spread_in_decades": 6.1}, {"celsius": 250, "log10_per_second": {"r²SCAN+rVV10": -7.9, "CCSD(T) on a cluster": -10.0, "HSE06-D3(BJ)": -6.6, "rev-vdW-DF2": -7.2, "RPBE": null, "ωB97M-V": -9.1}, "spread_in_decades": 3.4}, {"celsius": 600, "log10_per_second": {"r²SCAN+rVV10": null, "CCSD(T) on a cluster": null, "HSE06-D3(BJ)": 0.7, "rev-vdW-DF2": null, "RPBE": null, "ωB97M-V": null}}]}]}, "notes": ["A separate search over sites and conformers found no product of this equation alone that lies more than 0.05 eV below this path's."], "states": {"about": "All of these are r²SCAN+rVV10's, unless a key names another method. An atom's number is its place in the cell, and a bonded neighbour is any atom within about 1.3 times the sum of the covalent radii, which at a saddle can be a mere contact. Energies count from the surface before the step, with any arriving gas far away. An imaginary wavenumber is from DFT's curvature along a direction that the optimiser's model gave, so its size is a lower limit. Stiff vibrations are the harmonic ones above 1300 cm⁻¹, of the atoms around the reacting bonds alone. Bader's charges are left out where their basins were doubtful, and on a slab with covalent bonds between like atoms, where their signs can mislead. Löwdin's are on another scale, and are too positive by the electrons that their orbitals miss, as their mean shows. A slab's gap and edges are those of the whole thin slab at its k-points, surface states and underside included, so they aren't the material's own. Those points omit Γ, so they can overstate even the slab's gap, and serve only to compare states. Where a molecule has no bound empty level, its LUMO is a state of its box. The dipole is the whole cell's, and is positive where its positive end is on top.", "in_order": [{"state": "the surface before the step", "is": "a minimum", "lengths_Å": {"Si72–Si46": 2.34}, "stiff_vibrations_per_cm": [2206, 3781, 3851], "bonded_neighbours_Å": {"Si46": "Si72 2.34, Si43 2.35, Si45 2.35, Si37 2.35", "Si72": "H73 1.48, O76 1.64, O74 1.65, Si46 2.34"}, "loewdin_charges_e": {"Si46": -0.05, "Si72": 1.21, "mean of all atoms": 0.04}, "gap_eV": {"r²SCAN+rVV10": 1.42, "HSE06-D3(BJ)": 1.85}, "band_edges_from_the_vacuum_eV": {"r²SCAN+rVV10": {"highest_filled": -4.87, "lowest_empty": -3.45}, "HSE06-D3(BJ)": {"highest_filled": -5.12, "lowest_empty": -3.27}}, "dipole_e_Å": 0.11}, {"state": "the arriving gas", "is": "a molecule of H₂O", "lengths_Å": {"O78–H79": 0.96}, "stiff_vibrations_per_cm": [1642, 3811, 3913], "bonded_neighbours_Å": {"O78": "H79 0.96, H80 0.96", "H79": "O78 0.96"}, "loewdin_charges_e": {"O78": -0.73, "H79": 0.43, "mean of all atoms": 0.04}, "homo_lumo_gap_eV": {"r²SCAN+rVV10": 7.22, "HSE06-D3(BJ)": 7.97}}, {"state": "the adsorbed complex", "is": "a minimum off the path, the lowest that was found with the gas whole, which may lie at another site", "energy_eV": -0.45, "lengths_Å": {"O78–H79": 0.97, "O78–H77": 1.82, "H79–O74": 2.07}, "stiff_vibrations_per_cm": [1634, 2192, 3474, 3693, 3785, 3862], "bonded_neighbours_Å": {"O74": "H75 0.96, Si72 1.66", "H77": "O76 0.98", "O78": "H80 0.96, H79 0.97", "H79": "O78 0.97"}, "loewdin_charges_e": {"O74": -0.76, "H77": 0.41, "O78": -0.7, "H79": 0.41, "mean of all atoms": 0.04}, "gap_eV": {"r²SCAN+rVV10": 1.42, "HSE06-D3(BJ)": 1.85}, "dipole_e_Å": -0.26}, {"state": "the path's start", "is": "a minimum", "energy_eV": -0.3, "lengths_Å": {"Si72–O78": 4.04, "Si46–H79": 5.77, "O78–H79": 0.96, "Si72–Si46": 2.35}}, {"state": "the saddle", "is": "a saddle", "energy_eV": 0.83, "lengths_Å": {"Si72–O78": 1.82, "Si46–H79": 2.29, "O78–H79": 1.0, "Si72–Si46": 3.0}, "angles_deg": {"H79–O78–Si72": 105, "Si46–Si72–O78": 74, "O78–H79–Si46": 131, "Si72–Si46–H79": 49}, "imaginary_wavenumber_per_cm": 193, "stiff_vibrations_per_cm": [1403, 2298, 3005, 3661, 3787, 3869], "bonded_neighbours_Å": {"Si46": "Si45 2.35, Si43 2.35, Si37 2.37", "Si72": "H73 1.46, O76 1.62, O74 1.64, O78 1.82", "O78": "H80 0.97, H79 1.00, Si72 1.82", "H79": "O78 1.00"}, "loewdin_charges_e": {"Si46": -0.29, "Si72": 1.48, "O78": -0.58, "H79": 0.4, "mean of all atoms": 0.04}, "gap_eV": {"r²SCAN+rVV10": 1.42, "HSE06-D3(BJ)": 1.84}, "dipole_e_Å": 0.42}, {"state": "the path's end", "is": "a minimum", "energy_eV": -1.13, "lengths_Å": {"Si72–O78": 1.64, "Si46–H79": 1.5, "O78–H79": 2.78, "Si72–Si46": 4.62}, "stiff_vibrations_per_cm": [2153, 2263, 3813, 3871, 3875], "bonded_neighbours_Å": {"Si46": "H79 1.50, Si37 2.34, Si43 2.34, Si45 2.35", "Si72": "H73 1.47, O74 1.63, O76 1.63, O78 1.64", "O78": "H80 0.96, Si72 1.64", "H79": "Si46 1.50"}, "loewdin_charges_e": {"Si46": 0.16, "Si72": 1.62, "O78": -0.79, "H79": -0.07, "mean of all atoms": 0.04}, "gap_eV": {"r²SCAN+rVV10": 1.42, "HSE06-D3(BJ)": 1.85}, "dipole_e_Å": -0.11}, {"state": "the surface after the step", "is": "a minimum", "lengths_Å": {"Si46–H79": 1.5}, "stiff_vibrations_per_cm": [2145], "bonded_neighbours_Å": {"Si46": "H79 1.50, Si37 2.35, Si45 2.35, Si43 2.35", "H79": "Si46 1.50"}, "loewdin_charges_e": {"Si46": 0.15, "H79": -0.05, "mean of all atoms": 0.04}, "gap_eV": {"r²SCAN+rVV10": 1.42, "HSE06-D3(BJ)": 1.85}, "band_edges_from_the_vacuum_eV": {"r²SCAN+rVV10": {"highest_filled": -5.04, "lowest_empty": -3.62}, "HSE06-D3(BJ)": {"highest_filled": -5.27, "lowest_empty": -3.43}}, "dipole_e_Å": 0.0}, {"state": "the leaving gas", "is": "a molecule of SiH₄O₃", "lengths_Å": {"Si72–O78": 1.63}, "stiff_vibrations_per_cm": [2272, 3870, 3886, 3887], "bonded_neighbours_Å": {"Si72": "H73 1.47, O74 1.63, O78 1.63, O76 1.64", "O78": "H80 0.96, Si72 1.63"}, "loewdin_charges_e": {"Si72": 1.64, "O78": -0.79, "mean of all atoms": 0.05}, "homo_lumo_gap_eV": {"r²SCAN+rVV10": 7.52, "HSE06-D3(BJ)": 8.09}}]}, "structures": {"about": "Positions in Å of the reacting groups and the atoms that hold them, with the vacuum along +z. The minima and saddles are r²SCAN+rVV10's. The slab is periodic in its plane, so two bonded atoms may be printed a cell apart.", "the path's start": "Si37 5.77 5.55 13.78; Si43 1.93 5.54 13.77; Si45 3.85 2.22 13.77; Si46 3.85 4.44 14.55; Si72 3.85 4.43 16.91; H73 4.83 3.48 17.48; O74 4.37 5.89 17.49; H75 3.90 6.68 17.20; O76 2.39 4.00 17.49; H77 1.60 4.17 16.96; O78 7.23 6.52 17.66; H79 7.58 6.31 18.53; H80 6.29 6.29 17.72", "the saddle": "Si37 5.70 5.51 13.76; Si43 1.97 5.53 13.77; Si45 3.85 2.27 13.79; Si46 3.82 4.43 14.72; Si72 3.80 3.83 17.66; H73 4.01 2.49 17.09; O74 4.18 3.57 19.23; H75 3.77 4.15 19.88; O76 2.39 4.63 17.75; H77 2.00 4.93 16.92; O78 5.22 4.93 17.38; H79 5.27 5.06 16.38; H80 6.07 4.70 17.77", "the path's end": "Si37 5.77 5.55 13.76; Si43 1.92 5.55 13.75; Si45 3.85 2.22 13.78; Si46 3.84 4.45 14.51; Si72 4.05 2.33 18.61; H73 4.01 0.93 18.16; O74 4.13 2.23 20.23; H75 3.99 3.03 20.74; O76 2.73 3.19 18.19; H77 2.79 3.70 17.38; O78 5.31 3.13 17.92; H79 3.84 4.51 16.00; H80 6.18 2.72 17.95"}, "run_times": ["relaxations with the learned potential PET-MAD and D3(BJ) (77 atoms): 67 s on 8 vCPUs (AMD EPYC).", "r²SCAN+rVV10 relaxation, with the learned potential PET-MAD choosing the steps, 13 runs (72 to 80 atoms): 30 to 234 s each on 16 vCPUs (AMD EPYC, Intel Xeon).", "r²SCAN+rVV10 single point, with a search for lower electronic states, 16 runs (72 to 80 atoms): 44 to 220 s each on 16 vCPUs (AMD EPYC, Intel Xeon).", "search for the step's paths with the learned potential PET-MAD and D3(BJ) (80 atoms): 1,559 s on 16 vCPUs (AMD EPYC).", "starts for a second search with the learned potential PET-MAD and D3(BJ) (80 atoms): 145 s on 8 vCPUs (Intel Xeon).", "searches for saddles and their ends with a learned potential, and not DFT (80 atoms): 250 s on one shared H100.", "single points on a second search's paths with the learned potential PET-MAD and D3(BJ) (80 atoms): 103 s on 4 vCPUs (Intel Xeon).", "r²SCAN+rVV10 relaxation of a molecule in the DFT code, with the learned potential PET-MAD choosing the steps, 3 runs (3 to 8 atoms): 9 to 72 s each on 8 vCPUs (AMD EPYC, Intel Xeon).", "r²SCAN+rVV10 single point of a molecule in the DFT code, with a search for lower electronic states, 3 runs (3 to 8 atoms): 13 to 39 s each on 8 vCPUs (AMD EPYC, Intel Xeon).", "r²SCAN+rVV10 search for saddles and their ends in the DFT code, with the learned potential PET-MAD choosing the steps (80 atoms): 1,039 s on 16 vCPUs (Intel Xeon).", "search for the lowest product with the learned potential PET-MAD and D3(BJ) (80 atoms): 77 s on 16 vCPUs (AMD EPYC).", "first guesses at the step's saddles with the learned potential PET-MAD and D3(BJ) (80 atoms): 295 s on 16 vCPUs (AMD EPYC).", "relaxations with a learned potential, and not DFT (72 atoms): 15 s on one shared H100.", "checks of the proposed structures with the learned potential PET-MAD and D3(BJ) (80 atoms): 55 s on 8 vCPUs (AMD EPYC).", "rev-vdW-DF2 single point of a molecule in the DFT code, with a search for lower electronic states, 2 runs (3 to 8 atoms): 9 to 40 s each on 8 vCPUs (AMD EPYC, Intel Xeon).", "RPBE single point of a molecule in the DFT code, with a search for lower electronic states, 2 runs (3 to 8 atoms): 6 to 10 s each on 8 vCPUs (AMD EPYC).", "HSE06-D3(BJ) single point of a molecule in the DFT code, with a search for lower electronic states, 2 runs (3 to 8 atoms): 11 to 30 s each on 8 vCPUs (AMD EPYC, Intel Xeon).", "ωB97M-V single point of a molecule in the DFT code, with a search for lower electronic states, 2 runs (3 to 8 atoms): 30 to 73 s each on 8 vCPUs (AMD EPYC).", "rev-vdW-DF2 single point, with a search for lower electronic states (77 atoms): 99 s on 16 vCPUs (Intel Xeon).", "RPBE single point, with a search for lower electronic states (77 atoms): 30 s on 16 vCPUs (AMD EPYC).", "HSE06-D3(BJ) single point, with a search for lower electronic states (77 atoms): 13 s on one H200.", "ωB97M-V single point, with a search for lower electronic states (77 atoms): 39 s on one H200.", "rev-vdW-DF2 single points on 4 structures in the DFT code, with a search for lower electronic states (80 atoms): 152 s on 16 vCPUs (AMD EPYC).", "RPBE single points on 4 structures in the DFT code, with a search for lower electronic states (80 atoms): 100 s on 16 vCPUs (AMD EPYC).", "HSE06-D3(BJ) single points on 4 structures in the DFT code, with a search for lower electronic states (80 atoms): 49 s on one H200.", "ωB97M-V single points on 4 structures in the DFT code, with a search for lower electronic states (80 atoms): 148 s on one H200.", "r²SCAN+rVV10 force constants by finite differences in the DFT code, 5 runs (72 to 80 atoms): 278 to 1,343 s each on 16 vCPUs (AMD EPYC, Intel Xeon).", "r²SCAN+rVV10 force constants by finite differences in the DFT code, 2 runs (3 to 8 atoms): 32 to 258 s each on 8 vCPUs (AMD EPYC, Intel Xeon).", "single points of a molecule or a capped cluster in HSE06-D3(BJ), ωB97M-V, r²SCAN+rVV10, in a triple-zeta basis, in the DFT code, 7 runs (3 to 22 atoms): 2 to 25 s each on 8 vCPUs (AMD EPYC, Intel Xeon).", "CCSD(T) of a molecule or a capped cluster in a triple-zeta basis, with MP2 in a quadruple-zeta one, in the DFT code, 4 runs (19 to 22 atoms): 77 to 133 s each on 16 vCPUs (AMD EPYC, Intel Xeon).", "CCSD(T) of a molecule or a capped cluster in a triple-zeta basis, with MP2 in a quadruple-zeta one, in the DFT code, 3 runs (3 to 14 atoms): 3 to 57 s each on 8 vCPUs (AMD EPYC, Intel Xeon)."]}